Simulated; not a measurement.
{"formula": "Ba4Sr2La2Co4O15", "space_group": "Cc", "property": "electric field gradients and quadrupole couplings", "method": {"name": "r²SCAN+U (U = 2.3 eV on Co)", "program": "dft", "known_error": "In our tests on 74 crystals, none a known magnet or with a U, 83 quadrupole couplings lay typically 10% from the measured ones, but small ones can be far off, and in four salts with nearly degenerate d orbitals Fe's Mössbauer splittings were mostly 1.6 to 3 times too large."}, "notes": ["The gradients are for atoms at rest. Vzz is the tensor's principal value of largest size. A coupling is the size of eQVzz/h, for the isotope's tabulated quadrupole moment Q (Stone, IAEA, INDC(NDS)-0833, 2021). A site's number counts its element's sites in the structure's order.", "The gradients are those of the magnetic state, whose order, uneven filling of the orbitals or slight distortion can give a site a gradient or an asymmetry that the structure's symmetry forbids. Where it makes a site's atoms differ, the largest is given. An NQR line leaves out the hyperfine field of that order, which would split it.", "The remaining notes are on the crystal's structure and ground state.", "In our tests on oxides, the gap in r²SCAN with a U missed measured ones by 0.5 eV on average, and was about as often too wide as too narrow.", "r²SCAN+U can choose the wrong magnetic order, or give one to a crystal that really has none."], "caution": "Some of these results are doubtful; see the notes after them.", "values": {"sites": {"Ba1": {"Vzz_1e21_V_per_m2": 7.99, "asymmetry": 0.52, "isotope": "137Ba", "quadrupole_coupling_size_MHz": 45.6, "highest_NQR_line_MHz": 23.8}, "Ba2": {"Vzz_1e21_V_per_m2": 10.0, "asymmetry": 0.3, "isotope": "137Ba", "quadrupole_coupling_size_MHz": 57.1, "highest_NQR_line_MHz": 29.0}, "Ba3": {"Vzz_1e21_V_per_m2": 7.39, "asymmetry": 0.41, "isotope": "137Ba", "quadrupole_coupling_size_MHz": 42.1, "highest_NQR_line_MHz": 21.7}, "Ba4": {"Vzz_1e21_V_per_m2": -15.7, "asymmetry": 0.04, "isotope": "137Ba", "quadrupole_coupling_size_MHz": 89.6, "highest_NQR_line_MHz": 44.8}, "Sr1": {"Vzz_1e21_V_per_m2": -7.49, "asymmetry": 0.25, "isotope": "87Sr", "quadrupole_coupling_size_MHz": 55.3, "highest_NQR_line_MHz": 9.16}, "Sr2": {"Vzz_1e21_V_per_m2": -3.5, "asymmetry": 0.36, "isotope": "87Sr", "quadrupole_coupling_size_MHz": 25.8, "highest_NQR_line_MHz": 4.26}, "La1": {"Vzz_1e21_V_per_m2": -9.38, "asymmetry": 0.41, "isotope": "139La", "quadrupole_coupling_size_MHz": 46.7, "highest_NQR_line_MHz": 9.84}, "La2": {"Vzz_1e21_V_per_m2": -7.84, "asymmetry": 0.47, "isotope": "139La", "quadrupole_coupling_size_MHz": 39.0, "highest_NQR_line_MHz": 8.17}, "Co1": {"Vzz_1e21_V_per_m2": 12.6, "asymmetry": 0.45, "Vzz_axis": "at 45° to its shortest bond (to O)", "isotope": "59Co", "quadrupole_coupling_size_MHz": 128, "highest_NQR_line_MHz": 26.9}, "Co2": {"Vzz_1e21_V_per_m2": 13.8, "asymmetry": 0.29, "Vzz_axis": "at 44° to its shortest bond (to O)", "isotope": "59Co", "quadrupole_coupling_size_MHz": 140, "highest_NQR_line_MHz": 29.7}, "Co3": {"Vzz_1e21_V_per_m2": 14.3, "asymmetry": 0.36, "Vzz_axis": "at 14° to its shortest bond (to O)", "isotope": "59Co", "quadrupole_coupling_size_MHz": 145, "highest_NQR_line_MHz": 30.7}, "Co4": {"Vzz_1e21_V_per_m2": 13.3, "asymmetry": 0.3, "Vzz_axis": "at 42° to its shortest bond (to O)", "isotope": "59Co", "quadrupole_coupling_size_MHz": 135, "highest_NQR_line_MHz": 28.6}, "O1": {"Vzz_1e21_V_per_m2": 2.51, "asymmetry": 0.56, "isotope": "17O", "quadrupole_coupling_size_MHz": 1.55, "highest_NQR_line_MHz": 0.442}, "O2": {"Vzz_1e21_V_per_m2": 1.78, "asymmetry": 0.58, "isotope": "17O", "quadrupole_coupling_size_MHz": 1.1, "highest_NQR_line_MHz": 0.313}, "O3": {"Vzz_1e21_V_per_m2": 2.72, "asymmetry": 0.76, "isotope": "17O", "quadrupole_coupling_size_MHz": 1.68, "highest_NQR_line_MHz": 0.464}, "O4": {"Vzz_1e21_V_per_m2": 6.25, "asymmetry": 0.29, "isotope": "17O", "quadrupole_coupling_size_MHz": 3.87, "highest_NQR_line_MHz": 1.14}, "O5": {"Vzz_1e21_V_per_m2": 2.13, "asymmetry": 0.55, "isotope": "17O", "quadrupole_coupling_size_MHz": 1.32, "highest_NQR_line_MHz": 0.375}, "O6": {"Vzz_1e21_V_per_m2": 3.34, "asymmetry": 0.05, "isotope": "17O", "quadrupole_coupling_size_MHz": 2.07, "highest_NQR_line_MHz": 0.62}, "O7": {"Vzz_1e21_V_per_m2": 6.79, "asymmetry": 0.27, "isotope": "17O", "quadrupole_coupling_size_MHz": 4.2, "highest_NQR_line_MHz": 1.24}, "O8": {"Vzz_1e21_V_per_m2": 3.53, "asymmetry": 0.48, "isotope": "17O", "quadrupole_coupling_size_MHz": 2.18, "highest_NQR_line_MHz": 0.629}, "O9": {"Vzz_1e21_V_per_m2": 1.69, "asymmetry": 0.43, "isotope": "17O", "quadrupole_coupling_size_MHz": 1.05, "highest_NQR_line_MHz": 0.304}, "O10": {"Vzz_1e21_V_per_m2": 7.13, "asymmetry": 0.32, "isotope": "17O", "quadrupole_coupling_size_MHz": 4.41, "highest_NQR_line_MHz": 1.3}, "O11": {"Vzz_1e21_V_per_m2": 3.79, "asymmetry": 0.62, "isotope": "17O", "quadrupole_coupling_size_MHz": 2.34, "highest_NQR_line_MHz": 0.661}, "O12": {"Vzz_1e21_V_per_m2": 2.73, "asymmetry": 0.87, "isotope": "17O", "quadrupole_coupling_size_MHz": 1.69, "highest_NQR_line_MHz": 0.456}, "O13": {"Vzz_1e21_V_per_m2": 1.69, "asymmetry": 0.68, "isotope": "17O", "quadrupole_coupling_size_MHz": 1.05, "highest_NQR_line_MHz": 0.292}, "O14": {"Vzz_1e21_V_per_m2": 3.07, "asymmetry": 0.8, "isotope": "17O", "quadrupole_coupling_size_MHz": 1.9, "highest_NQR_line_MHz": 0.519}, "O15": {"Vzz_1e21_V_per_m2": 2.28, "asymmetry": 0.45, "isotope": "17O", "quadrupole_coupling_size_MHz": 1.41, "highest_NQR_line_MHz": 0.409}}}, "structure": {"cell": {"a": 11.759, "b": 20.422, "c": 6.896, "beta": 90.67}, "sites": [["Ba", "4a", 0, 0.0859, 0], ["Ba", "4a", 0.0182, 0.4128, 0.4916], ["Ba", "4a", 0.2629, 0.1745, 0.4997], ["Ba", "4a", 0.2626, 0.3331, 0.1824], ["Sr", "4a", 0.2603, -0.0001, 0.6765], ["Sr", "4a", 0.4747, 0.2616, 0.8384], ["La", "4a", 0.0457, 0.2619, 0.8391], ["La", "4a", 0.2599, 0.4769, 0.8329], ["Co", "4a", 0.0203, 0.4124, 0.0002], ["Co", "4a", 0.2607, 0.1739, 0.0061], ["Co", "4a", 0.262, 0.3326, 0.6434], ["Co", "4a", 0.5001, 0.411, 0.0028], ["O", "4a", 0.0349, 0.1623, 0.6427], ["O", "4a", 0.1182, 0.0418, 0.4122], ["O", "4a", 0.1205, 0.4705, 0.1314], ["O", "4a", 0.1327, 0.3773, 0.83], ["O", "4a", 0.1328, 0.1949, 0.1389], ["O", "4a", 0.1423, 0.2934, 0.5098], ["O", "4a", 0.2593, 0.2479, 0.8343], ["O", "4a", 0.2637, 0.4163, 0.4962], ["O", "4a", 0.2715, 0.0911, 0.9128], ["O", "4a", 0.3831, 0.376, 0.8318], ["O", "4a", 0.3865, 0.2927, 0.4949], ["O", "4a", 0.3958, 0.1944, 0.1467], ["O", "4a", 0.3952, 0.0436, 0.4198], ["O", "4a", 0.3987, 0.4678, 0.1346], ["O", "4a", 0.4937, 0.1634, 0.6325]], "relaxed_in": "r²SCAN+U (U = 2.3 eV on Co)", "starting_structure": "a calculated one from the Materials Project"}, "ground_state": {"method": "r²SCAN+U", "program": "dft", "energy_above_hull_meV_per_atom": 0, "magnetic_order": "ferrimagnetic", "kind_of_order_is_decided_in_this_method": false}, "notes_on_the_results": {"notes": ["By Löwdin's projections, Co2's d orbitals hold 7.01 electrons, and dxy + dx²−y² − (dxz + dyz)/2 − dz² is +0.59, with z along the axis of Vzz; Co3's d orbitals hold 6.95 electrons, and dxy + dx²−y² − (dxz + dyz)/2 − dz² is +0.62, with z along the axis of Vzz; Co4's d orbitals hold 7.00 electrons, and dxy + dx²−y² − (dxz + dyz)/2 − dz² is +0.57, with z along the axis of Vzz. These counts move charge from anions to cations, so they compare only between sites with like neighbours, and to about 0.03 electron. A positive imbalance makes Vzz more positive, but uneven p orbitals, which aren't counted, often outweigh it.", "Where the asymmetry is near 1, Vzz's sign and axis say little.", "The remaining notes are on the crystal's structure and ground state.", "The magnetic order is undecided, since the lowest states are too close to rank with confidence.", "The electrons with a U may settle in several states, and this is the lowest that a search found in this cell."]}, "run_times": {"this_property": ["r²SCAN+U single point with electric field gradients (54 atoms, 48 k-points, spin-polarised): 12 min on 16 vCPUs (Intel Xeon).", "r²SCAN+U single point (54 atoms, 48 k-points, spin-polarised): 15 min on 16 vCPUs (Intel Xeon).", "Together these used 7.2 vCPU-hours."]}}